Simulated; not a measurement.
{"material": "amorphous SiO₂/largely crystalline HfO₂ with an oxide layer of 75% Mo and 25% Te", "family": "dipole layers between amorphous silica and largely crystalline hafnia", "design": {"dopant": "Te", "codopant": "Mo", "share": 75}, "added_cations_1e14_per_cm2": {"Mo": 5.44, "Te": 1.81}, "method": "Learned potentials made this structure. NEP89 quenched the two films, and PET-MAD relaxed them, and then, with every mass set to 25 u, melted the middle of the stack at 5000 K, held it at 3200 K for 4.5 ps, cooled it to 1400 K in 9 ps and then to 100 K, and relaxed it. r²SCAN at 500 eV (PAW, Γ point, dipole correction) then relaxed it for up to 12 steps, towards 0.12 eV/Å. Atoms tagged 0 stayed where the potentials put them, and those tagged 2 moved as one body. The undoped stacks' and crystalline oxides' values were calculated beforehand in the DFT code, with the same PAW files. A threshold shift is the vacuum step of a blank, which is the same stack with a layer of HfO₂, less this stack's.", "check_against_measurements": "This method missed its check: for six elements, differences between mean shifts were 0.32 V off, where 0.25 was allowed and predicting no change gives 0.44. That supports a large change's direction, and not its size. The other quantities are unchecked. No measured shift was compared for Mo. No measured shift was compared for Te.", "limits": "There is no silicon channel, gate metal or fixed charge, and the layer was put at the interface by hand. The potentials have no explicit long-range electrostatics. PET-MAD's energies favour large dipoles more than r²SCAN's do, so it probably exaggerates differences between layers. The slab's free faces can set its gap. The melt's height is fixed by an assumed volume for each oxide, which the added thickness mostly repeats.", "note": "This is one small glass. Its step scatters from glass to glass by 0.6 to 1.2 V, depending on the layer, so only the mean of many is a prediction. A state's shares are as the DFT code divides it among the atoms, and another division would give other shares.", "zero_of_the_shifts": "The blank only adds HfO₂ to HfO₂, which should shift nothing, yet its vacuum step lies 0.26 ± 0.05 V from that of the stack with no layer, for an unknown cause. So the zero of these shifts is unsure by about that much, and those from the blank were mostly more negative than the measured ones.", "threshold_shift_of_all_cells_V": {"mean": -0.479, "standard_error": 0.072, "cells": 123, "mean_from_the_stack_with_no_layer": -0.195}, "r2SCAN": {"vacuum_step_hafnia_less_silica_eV": -2.27, "slab_gap_eV": 2.375, "highest_filled_state_shares": {"O": 0.96, "Si": 0.03, "Hf": 0.01, "Mo": 0.0, "Te": 0.0}, "lowest_empty_state_shares": {"O": 0.39, "Si": 0.0, "Hf": 0.01, "Mo": 0.59, "Te": 0.01}, "threshold_shift_V": 1.041, "largest_force_left_eV_per_angstrom": 0.08, "dopants": {"Mo": {"effective_coordination_number": 3.84, "oxygen_bond_angstrom": 1.779, "share_of_its_oxygens_on_Si": 0.0, "share_of_its_oxygens_on_Hf": 0.43}, "Te": {"effective_coordination_number": 3.66, "oxygen_bond_angstrom": 1.969, "share_of_its_oxygens_on_Si": 0.0, "share_of_its_oxygens_on_Hf": 0.88}}, "Si_O_Si_bridges": 47, "oxygens_on_one_Si": 2, "O_O_bonds": 0}, "structure_from_the_learned_potentials": {"cell_angstrom": [10.5, 10.5, 31.0], "elements": "O Si O O Si Si O O O O O Si O Si O Si O O Si O O O O Si Si O Si O Si O Si O O O Si Si O O Si O O O Si O Si O Si Si Si O O O Si Si O O O Si O O O O O O O Si O O O O O O O O O Hf Hf O O O O O O O O Hf O O O O O O O Hf O O O O O O Hf Hf O O O O Hf O Hf Hf O O O Hf Hf O O O O Hf O O O Hf O Hf O O O Hf Hf Hf O Hf O Hf O Hf Hf Hf Hf O O Hf O Mo Te O O O O O Mo Te O O O O O O O O Mo O O O Mo O O Mo Mo O O O", "tags": "100000110010011000101101101111001010101110010001001100001110001000001010212211122222122112221212211112211111122111121221112122222222221111221111111111111111111111111111111111", "positions_angstrom": [[8.445, 9.358, 9.761], [5.124, 1.172, 6.356], [5.323, 3.706, 8.694], [8.865, 1.651, 6.059], [7.66, 2.62, 6.578], [10.136, 1.412, 7.029], [3.057, 4.048, 19.57], [3.7, 0.43, 10.673], [8.237, 4.099, 6.326], [4.528, 6.225, 8.7], [10.313, 8.352, 12.322], [8.641, 9.618, 8.186], [7.549, 8.554, 5.335], [3.896, 1.308, 12.053], [3.639, 2.848, 11.709], [0.167, 6.698, 8.72], [8.772, 8.165, 7.484], [3.753, 8.69, 9.161], [2.853, 9.996, 9.619], [9.89, 0.076, 7.908], [9.956, 4.136, 10.346], [5.403, 1.174, 12.652], [0.75, 8.021, 7.924], [9.581, 7.104, 11.666], [0.951, 9.466, 12.05], [2.434, 0.303, 8.22], [7.315, 8.596, 10.663], [8.009, 7.463, 11.572], [2.454, 3.631, 10.983], [3.238, 4.635, 10.048], [5.025, 7.752, 8.745], [9.002, 6.321, 5.516], [6.352, 1.709, 10.358], [10.246, 2.674, 8.058], [9.611, 1.468, 12.014], [6.013, 2.256, 8.891], [0.191, 0.36, 12.453], [3.163, 4.462, 7.297], [10.47, 2.756, 9.649], [1.494, 4.438, 12.0], [6.562, 9.74, 11.484], [3.552, 1.296, 5.976], [1.809, 5.321, 6.995], [7.998, 6.201, 19.178], [9.44, 5.14, 6.544], [1.423, 5.681, 8.548], [2.34, 0.419, 6.61], [10.378, 4.317, 11.926], [8.935, 7.883, 5.876], [7.305, 10.165, 7.462], [1.54, 9.549, 10.508], [9.976, 2.925, 12.668], [4.047, 4.688, 8.689], [1.264, 8.144, 6.375], [5.156, 1.198, 7.994], [0.493, 4.634, 6.274], [6.235, 7.837, 9.775], [6.653, 0.835, 11.703], [9.669, 1.563, 10.387], [9.471, 5.82, 8.022], [0.996, 1.225, 6.205], [10.416, 8.448, 5.471], [9.729, 5.694, 12.465], [2.024, 6.709, 6.128], [6.22, 2.295, 5.866], [6.49, 9.203, 6.414], [7.465, 2.416, 8.182], [5.609, 8.139, 7.269], [10.268, 6.998, 10.212], [2.268, 9.375, 6.088], [1.548, 2.627, 10.057], [5.518, 10.246, 5.679], [4.295, 5.069, 25.615], [7.781, 10.409, 19.972], [6.78, 10.318, 23.848], [8.255, 3.318, 25.235], [4.042, 6.822, 21.526], [2.874, 8.512, 21.806], [7.574, 3.988, 13.386], [1.53, 3.315, 23.849], [4.297, 8.567, 25.612], [6.777, 3.319, 23.852], [9.502, 3.326, 23.647], [4.298, 1.568, 25.612], [1.365, 5.227, 18.075], [5.665, 5.069, 24.142], [4.255, 10.32, 23.655], [0.102, 6.806, 20.104], [8.376, 3.596, 16.036], [1.53, 6.814, 23.851], [1.855, 1.563, 25.662], [9.55, 1.57, 25.601], [8.133, 1.564, 21.842], [0.416, 5.065, 24.134], [5.577, 6.84, 20.135], [7.109, 8.569, 25.663], [1.854, 5.062, 25.664], [8.097, 5.12, 21.645], [2.797, 5.085, 21.812], [9.271, 1.381, 17.68], [3.079, 9.929, 14.488], [0.419, 8.564, 24.132], [4.251, 6.82, 23.657], [0.101, 5.089, 22.042], [5.347, 1.535, 22.027], [7.872, 3.226, 19.958], [3.984, 3.432, 21.531], [0.179, 1.47, 21.851], [1.318, 5.143, 20.299], [0.42, 1.564, 24.131], [7.11, 1.567, 25.662], [1.408, 10.214, 15.709], [6.319, 1.854, 17.734], [1.401, 8.464, 20.33], [9.263, 3.34, 21.488], [1.855, 8.566, 25.663], [4.717, 8.684, 14.183], [6.779, 6.818, 23.853], [1.532, 10.315, 23.846], [3.978, 10.316, 21.567], [10.476, 7.673, 15.886], [2.488, 10.243, 20.14], [9.548, 5.07, 25.608], [6.661, 1.582, 20.402], [9.55, 8.566, 25.603], [8.256, 6.816, 25.236], [4.25, 3.323, 23.657], [9.502, 6.819, 23.647], [7.108, 5.068, 25.665], [3.0, 3.314, 25.241], [8.256, 10.316, 25.233], [5.667, 1.567, 24.141], [9.506, 10.318, 23.647], [3.002, 10.314, 25.238], [5.375, 8.656, 21.965], [6.601, 4.895, 20.241], [7.812, 0.838, 15.432], [9.282, 6.771, 21.584], [3.002, 6.814, 25.241], [5.668, 8.568, 24.14], [9.166, 10.256, 21.501], [5.38, 5.041, 21.971], [0.094, 8.56, 22.007], [6.5, 8.766, 20.146], [5.275, 10.385, 20.023], [7.082, 4.506, 14.892], [1.292, 1.322, 20.159], [0.031, 10.226, 20.033], [5.812, 3.443, 15.381], [3.669, 1.381, 18.331], [8.075, 1.143, 12.386], [8.074, 8.39, 21.41], [7.988, 1.912, 16.714], [3.207, 5.148, 17.978], [7.766, 6.094, 16.246], [3.465, 5.973, 14.448], [6.801, 8.298, 18.142], [0.214, 3.444, 20.123], [2.103, 9.014, 13.074], [2.954, 0.952, 13.285], [2.887, 8.072, 15.876], [5.39, 3.224, 20.115], [1.267, 8.581, 16.485], [4.242, 0.865, 15.771], [1.27, 8.61, 18.258], [5.198, 6.885, 16.627], [4.528, 2.014, 17.041], [3.56, 3.579, 16.816], [2.703, 6.829, 19.937], [6.93, 6.524, 17.73], [4.715, 7.014, 14.891], [6.191, 6.118, 14.256], [5.994, 5.02, 18.187], [2.8, 1.765, 21.455]]}, "structure_after_r2SCAN": {"cell_angstrom": [10.5, 10.5, 31.0], "elements": "O Si O O Si Si O O O O O Si O Si O Si O O Si O O O O Si Si O Si O Si O Si O O O Si Si O O Si O O O Si O Si O Si Si Si O O O Si Si O O O Si O O O O O O O Si O O O O O O O O O Hf Hf O O O O O O O O Hf O O O O O O O Hf O O O O O O Hf Hf O O O O Hf O Hf Hf O O O Hf Hf O O O O Hf O O O Hf O Hf O O O Hf Hf Hf O Hf O Hf O Hf Hf Hf Hf O O Hf O Mo Te O O O O O Mo Te O O O O O O O O Mo O O O Mo O O Mo Mo O O O", "tags": "100000110010011000101101101111001010101110010001001100001110001000001010212211122222122112221212211112211111122111121221112122222222221111221111111111111111111111111111111111", "positions_angstrom": [[8.432, 9.366, 9.764], [5.124, 1.172, 6.356], [5.323, 3.706, 8.694], [8.865, 1.651, 6.059], [7.66, 2.62, 6.578], [10.136, 1.412, 7.029], [2.401, 3.736, 19.807], [3.676, 0.413, 10.72], [8.237, 4.099, 6.326], [4.528, 6.225, 8.7], [10.171, 8.436, 12.258], [8.641, 9.618, 8.186], [7.549, 8.554, 5.335], [3.873, 1.238, 12.136], [3.439, 2.763, 11.898], [0.167, 6.698, 8.72], [8.772, 8.165, 7.484], [3.753, 8.69, 9.161], [2.85, 9.992, 9.62], [9.89, 0.076, 7.908], [9.913, 4.146, 10.328], [5.413, 1.234, 12.652], [0.75, 8.021, 7.924], [9.526, 7.119, 11.639], [0.879, 9.479, 12.022], [2.434, 0.303, 8.22], [7.296, 8.619, 10.663], [7.952, 7.438, 11.54], [2.416, 3.603, 11.008], [3.294, 4.536, 10.078], [5.025, 7.752, 8.745], [9.002, 6.321, 5.516], [6.36, 1.713, 10.356], [10.246, 2.674, 8.058], [9.597, 1.502, 12.018], [6.013, 2.256, 8.891], [0.217, 0.418, 12.448], [3.163, 4.462, 7.297], [10.436, 2.76, 9.648], [1.458, 4.507, 11.95], [6.568, 9.76, 11.513], [3.552, 1.296, 5.976], [1.809, 5.321, 6.995], [7.389, 6.102, 19.689], [9.44, 5.14, 6.544], [1.423, 5.681, 8.548], [2.34, 0.419, 6.61], [10.344, 4.357, 11.9], [8.935, 7.883, 5.876], [7.305, 10.165, 7.462], [1.532, 9.543, 10.514], [9.949, 2.968, 12.652], [4.047, 4.688, 8.689], [1.264, 8.144, 6.375], [5.156, 1.198, 7.994], [0.493, 4.634, 6.274], [6.209, 7.869, 9.786], [6.654, 0.86, 11.711], [9.627, 1.577, 10.391], [9.471, 5.82, 8.022], [0.996, 1.225, 6.205], [10.416, 8.448, 5.471], [9.688, 5.722, 12.452], [2.024, 6.709, 6.128], [6.22, 2.295, 5.866], [6.49, 9.203, 6.414], [7.465, 2.416, 8.182], [5.609, 8.139, 7.269], [10.263, 6.996, 10.212], [2.268, 9.375, 6.088], [1.505, 2.624, 10.074], [5.518, 10.246, 5.679], [3.582, 4.811, 25.853], [7.122, 10.136, 20.25], [6.066, 10.06, 24.086], [7.541, 3.06, 25.472], [3.347, 6.567, 21.757], [2.175, 8.252, 22.018], [7.589, 3.778, 14.145], [0.816, 3.057, 24.087], [3.584, 8.309, 25.85], [6.063, 3.061, 24.09], [8.788, 3.068, 23.885], [3.584, 1.31, 25.85], [0.793, 4.888, 18.244], [4.951, 4.811, 24.38], [3.541, 10.062, 23.893], [-0.544, 6.553, 20.297], [8.034, 3.522, 16.862], [0.816, 6.556, 24.089], [1.142, 1.305, 25.9], [8.836, 1.312, 25.839], [7.46, 1.316, 22.082], [-0.297, 4.807, 24.372], [4.89, 6.585, 20.368], [6.396, 8.311, 25.901], [1.141, 4.804, 25.902], [7.418, 4.837, 21.978], [2.109, 4.82, 22.036], [8.883, 1.253, 18.402], [2.859, 9.72, 14.61], [-0.294, 8.306, 24.37], [3.538, 6.562, 23.894], [-0.572, 4.866, 22.258], [4.644, 1.289, 22.261], [7.23, 2.999, 20.208], [3.31, 3.161, 21.769], [-0.495, 1.207, 22.065], [0.657, 4.893, 20.514], [-0.294, 1.306, 24.369], [6.397, 1.309, 25.9], [1.15, 10.054, 15.785], [5.867, 1.508, 18.245], [0.74, 8.212, 20.513], [8.6, 3.084, 21.735], [1.142, 8.308, 25.9], [4.379, 8.296, 14.406], [6.065, 6.56, 24.09], [0.819, 10.057, 24.084], [3.286, 10.069, 21.801], [10.213, 7.548, 15.931], [1.826, 10.002, 20.364], [8.835, 4.812, 25.846], [5.996, 1.325, 20.64], [8.836, 8.308, 25.841], [7.542, 6.558, 25.474], [3.536, 3.065, 23.895], [8.789, 6.561, 23.885], [6.394, 4.81, 25.903], [2.287, 3.056, 25.479], [7.542, 10.058, 25.47], [4.953, 1.309, 24.379], [8.792, 10.06, 23.885], [2.288, 10.056, 25.476], [4.665, 8.383, 22.222], [5.962, 4.662, 20.556], [7.673, 0.803, 16.05], [8.596, 6.512, 21.773], [2.288, 6.556, 25.479], [4.954, 8.31, 24.378], [8.506, 9.994, 21.75], [4.679, 4.799, 22.22], [-0.584, 8.278, 22.223], [5.848, 8.506, 20.469], [4.619, 10.111, 20.304], [6.794, 4.249, 15.527], [0.614, 1.064, 20.366], [-0.617, 9.948, 20.283], [5.626, 3.002, 15.928], [3.2, 1.072, 18.552], [8.07, 1.164, 12.416], [7.389, 8.156, 21.755], [7.632, 1.798, 17.402], [2.624, 4.804, 18.228], [7.366, 5.982, 16.687], [2.964, 5.699, 14.869], [6.231, 8.122, 18.465], [-0.424, 3.19, 20.387], [1.94, 8.934, 13.11], [3.078, 0.727, 13.427], [2.582, 7.906, 16.148], [4.747, 2.995, 20.375], [0.935, 8.462, 16.637], [3.968, 0.576, 16.046], [0.737, 8.463, 18.41], [4.723, 6.662, 16.999], [4.154, 1.721, 17.337], [3.164, 3.274, 17.078], [2.046, 6.56, 20.142], [6.404, 6.36, 18.114], [4.265, 6.702, 15.25], [5.703, 5.63, 14.753], [5.554, 4.782, 18.471], [2.099, 1.51, 21.686]]}, "run_times": ["melt and quench of 2 cells with the learned potential PET-MAD, 64 runs (174 atoms): 2,649 to 7,517 s each on 4 vCPUs (AMD EPYC, Intel Xeon).", "r²SCAN relaxation, 128 runs (174 atoms): 119 to 996 s each on 16 vCPUs (AMD EPYC, Intel Xeon).", "HSE06 single point, 4 runs (174 atoms): 611 to 1,104 s each on 16 vCPUs (AMD EPYC, Intel Xeon)."]}